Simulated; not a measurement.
{"formula": "TlCuF5", "space_group": "C2/c", "property": "magnetic ground state among collinear orders", "method": {"name": "r²SCAN", "program": "dft", "known_error": "On insulators without a U in our tests, it told rightly whether a magnet has a net moment or is an antiferromagnet in 124 of 135, missed measured ordered moments by 0.4 μB on average, and gave an order to 9 of 22 that really have none. Its competing phases and elements may have used any of our builds. Put on one zero, their energies agreed within 0.13 meV per atom in nine of ten, but about one magnetic run in fifty ended in another state."}, "notes": ["The moments are spins alone, and a site's is that within a sphere whose radius is about 0.4 of its atom's shortest bond.", "A label such as F2 counts that element's sites, in the structure's order.", "The values with spin–orbit coupling rest on a further run, with no atom moved and the spins started along c. All the others leave it out."], "caution": "Some of these results are doubtful; see the notes after them.", "structure": {"cell": {"a": 9.129, "b": 6.419, "c": 7.551, "beta": 114.13}, "sites": [["Tl", "4e", 0, 0.4464, 0.25], ["Cu", "4a", 0, 0, 0], ["F", "4e", 0, 0.0712, 0.25], ["F", "8f", 0.0155, 0.2924, 0.9712], ["F", "8f", 0.2566, 0.044, 0.6328]], "relaxed_in": "r²SCAN", "starting_structure": "a calculated one from the Alexandria database"}, "values": {"magnetic_order": "antiferromagnetic", "kind_of_order_is_decided_in_this_method": true, "net_moment_μB_per_formula_unit": 0.0, "site_moments_μB": {"Cu": [0.77, -0.77], "F2": [0.05, -0.05]}, "with_spin_orbit": {"sizes_of_spin_moments_μB": {"Cu": 0.77}}, "without_it_on_the_same_k_points": {"sizes_of_spin_moments_μB": {"Cu": 0.77}}, "list_of_orders": [{"order": "the ground state's order (spins opposed in all of the Cu–Cu pairs at 3.80 Å, half at 5.57 Å and all at 6.40 Å)", "energy_meV_per_magnetic_atom": -19.8}, {"order": "spins opposed in all of the Cu–Cu pairs at 3.80 Å, half at 5.57 Å and none at 6.40 Å", "energy_meV_per_magnetic_atom": -19.1}, {"order": "spins opposed in half of the Cu–Cu pairs at 3.80 Å, 1/4 at 5.57 Å and none at 6.40 Å", "energy_meV_per_magnetic_atom": -9.6}, {"order": "spins opposed in half of the Cu–Cu pairs at 3.80 Å, 3/4 at 5.57 Å and none at 6.40 Å", "energy_meV_per_magnetic_atom": -7.2}, {"order": "parallel spins", "energy_meV_per_magnetic_atom": 0}]}, "ground_state": {"method": "r²SCAN", "program": "dft", "energy_above_hull_meV_per_atom": 35}, "notes_on_the_results": {"notes": ["By their coarse meshes of k-points, the list's energies can be several meV off.", "Spins are opposed in all of the Cu–Cu pairs at 3.78 Å. The spins form alternating (1 1 −2) layers, 3.3 Å apart. The pairs that F bridges at over 140° are Cu–F–Cu at 3.78 Å (153°), all opposed.", "This is the lowest state found from nine collinear starts. The list's distances and energies, per Cu, are from rougher runs with fewer k-points, on the structure relaxed from parallel spins. With the two compared states relaxed and with the full k-points, this state lies 23 meV per Cu below parallel spins. The list leaves out further states, from +0.4 up.", "Without a U, the gap in r²SCAN of a compound with moments on an open d shell can be several times too narrow."]}}